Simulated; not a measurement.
{"formula": "CsMn(CN)3", "space_group": "Fm-3m", "property": "plasma frequency and Fermi velocity", "method": {"name": "r²SCAN", "program": "The DFT code and BoltzTraP2 26.3.1", "known_error": "In our tests on 28 metals, its plasma frequencies missed the measured ones by 13% in the median and were mostly too high, most of all in the magnets Fe and FeSn, at 1.7 and 2.6 times the measured."}, "notes": ["BoltzTraP2 interpolated the bands from 84 irreducible k-points. The sums over the Fermi surface are at 300 K, without spin–orbit coupling, averaged over magnetic domains. The plasma frequency is Drude's, unscreened. All electrons are taken to have one mean free path λ, which isn't calculated. Correlations that make electrons heavier are left out.", "These are the figures of the magnetic order that is given, and can change much with that order.", "The remaining notes are on the crystal's structure and ground state.", "Without a U, r²SCAN can turn an insulating salt or complex with moments into a metal.", "r²SCAN can give a metal moments that are too large, or that the real one lacks, and can choose the wrong order."], "caution": "The crystal's structure or ground state is in some doubt; see the notes after the results.", "values": {"plasma_frequency_eV": 1.77, "rms_fermi_velocity_1e5_m_per_s": 3.2, "resistivity_times_mean_free_path_1e-16_ohm_m2": 54.6, "spin_polarisation_of_current_percent": -100}, "structure": {"cell": {"a": 10.053}, "sites": [["Cs", "8c", 0.25, 0.25, 0.25], ["Mn", "4a", 0, 0, 0], ["Mn", "4b", 0.5, 0.5, 0.5], ["C", "24e", 0.1902, 0, 0], ["N", "24e", 0.3071, 0, 0]], "relaxed_in": "r²SCAN", "starting_structure": "a measured one from the Crystallography Open Database"}, "ground_state": {"method": "r²SCAN", "program": "dft", "energy_above_hull_meV_per_atom": 95, "magnetic_order": "ferromagnetic"}, "notes_on_the_results": {"notes": ["The mean plasma frequency is 0.00 eV for the majority spin and 1.77 eV for the minority spin, which add in squares. In these sums the two spins have 0.00 and 0.19 states per eV and atom. With one relaxation time, the current's spin polarisation is 100%, in favour of the minority spin.", "The remaining notes are on the crystal's structure and ground state.", "Its volume ends 15% smaller than in the measured structure from which it began, which is beyond the usual error.", "An atom of Mn has a shortest bond of 1.94 Å, against 2.19 in the starting structure. So it may have ended in a lower spin state than the real crystal's, and then the structure, moments and gap aren't the real one's."]}, "run_times": {"this_property": ["r²SCAN single point with band energies, 3 runs (16 atoms, 7×7×7 k-mesh, spin-polarised): from 14 s (bands at 40 k-points) to 37 s (bands at 320 k-points) on 16 vCPUs (AMD EPYC), summing to 68 s.", "BoltzTraP2, band interpolation and Boltzmann transport, 2 runs (16 atoms, 5 bands): 3 s (40 irreducible k-points) and 3 s (84 irreducible k-points) on 4 vCPUs (AMD EPYC).", "Together these used 19 vCPU-minutes."]}}